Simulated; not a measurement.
{"formula": "RbK2VF5", "space_group": "Immm", "property": "Bader charges", "method": {"name": "r²SCAN+U (U = 1 eV on V), with Bader's analysis of the density", "program": "our DFT code", "known_error": "In our tests on over 100 crystals, our DFT code's and VASP's mean charges of an element differed by 0.01 e in the median, and by about 0.3 e at most, in perchlorates, where our DFT code's match a calculation with all the electrons."}, "notes": ["A Bader charge is not an oxidation state: in a salt it's usually smaller, and in an alloy it also counts how the atoms share the space.", "Our own script averages the atoms' charges, and gives any maximum of the density on a bond between two like atoms of a non-metal or metalloid to those atoms.", "The remaining notes are on the crystal's structure and ground state.", "In our tests on five chlorides and bromides, the gap in r²SCAN with a U was up to 1.5 eV too narrow. We have tested no fluoride, whose gap may be several eV too narrow.", "r²SCAN+U can choose the wrong magnetic order, or give one to a crystal that really has none."], "values": {"mean_charges_e": {"Rb": 0.9, "K": 0.88, "V": 1.6, "F": -0.85}, "mean_basin_volumes_Å3": {"Rb": 26.1, "K": 19.1, "V": 9.9, "F": 15.7}}, "structure": {"cell": {"a": 4.107, "b": 6.143, "c": 12.316}, "sites": [["Rb", "2a", 0, 0, 0], ["K", "4j", 0.5, 0, 0.2866], ["V", "2c", 0.5, 0.5, 0], ["F", "2d", 0.5, 0, 0.5], ["F", "8l", 0, 0.2335, 0.3761]], "relaxed_in": "r²SCAN+U (U = 1 eV on V)", "starting_structure": "a calculated one from the Alexandria database"}, "ground_state": {"method": "r²SCAN+U", "program": "our DFT code", "energy_above_hull_meV_per_atom": 6, "magnetic_order": "antiferromagnetic"}, "run_times": {"this_property": ["Our DFT code, r²SCAN+U single point with Bader charges (18 atoms, 150 k-points, spin-polarised): 13 s on 16 vCPUs (AMD EPYC)."]}}